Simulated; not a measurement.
{"formula": "Ba2TmNbO6", "space_group": "Fm-3m", "property": "electric field gradients and quadrupole couplings", "method": {"name": "r²SCAN", "program": "our DFT code", "known_error": "In our tests on 74 crystals, 83 quadrupole couplings of various elements lay typically 10% from the measured ones, and within 25% four times in five, though small ones can be far off."}, "notes": ["The gradients are for atoms at rest. Vzz is the tensor's principal value of largest size. A coupling is the size of eQVzz/h, for the isotope's tabulated quadrupole moment Q (Stone, IAEA, INDC(NDS)-0833, 2021).", "Any hyperfine field from the 4f moments of Tm is left out.", "The remaining notes are on the crystal's structure and ground state.", "Tm is calculated as trivalent, with its 4f electrons held in the core, so their moment and levels are left out. Its PAW file is pslibrary's, regenerated with an added f projector that was set by agreement with VASP.", "Tm's empty 4f level may really lie below the conduction band, and narrow the gap.", "The gap in r²SCAN is usually too narrow, unless a real 4f level lies inside it."], "values": {"sites": {"Ba": {"Vzz_1e21_V_per_m2": 0.0}, "Tm": {"Vzz_1e21_V_per_m2": 0.0}, "Nb": {"Vzz_1e21_V_per_m2": 0.0}, "O": {"Vzz_1e21_V_per_m2": -0.95, "asymmetry": 0.0, "Vzz_axis": "along ⟨100⟩ (along its bonds to Nb and Tm)", "isotope": "17O", "quadrupole_coupling_size_MHz": 0.586, "highest_NQR_line_MHz": 0.176}}}, "structure": {"cell": {"a": 8.396}, "sites": [["Ba", "8c", 0.25, 0.25, 0.25], ["Tm", "4a", 0, 0, 0], ["Nb", "4b", 0.5, 0.5, 0.5], ["O", "24e", 0.2622, 0, 0]], "relaxed_in": "r²SCAN", "starting_structure": "a calculated one from the Materials Project"}, "ground_state": {"method": "r²SCAN", "program": "our DFT code", "energy_above_hull_meV_per_atom": 0, "magnetic_order_without_4f_moments": "none"}, "notes_on_the_results": {"notes": ["Among the atoms of O, Vzz lies along 3 different directions.", "By Löwdin's projections, O's p orbital along the axis of Vzz holds 1.66 electrons, and the two across it 1.66 each on average. These counts move charge from anions to cations, so they compare only between sites with like neighbours, and to about 0.03 electron. In our tests an imbalance of under 0.2 electron followed the gradient poorly."]}, "run_times": {"this_property": ["Our DFT code, r²SCAN single point with electric field gradients (10 atoms, 7×7×7 k-mesh): 6 s on 4 vCPUs (AMD EPYC).", "Our DFT code, r²SCAN single point (10 atoms, 7×7×7 k-mesh): 6 s on 4 vCPUs (AMD EPYC).", "Together these used 48 vCPU-seconds."]}}